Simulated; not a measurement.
{"formula": "SrCrO4", "space_group": "I4_1/amd", "property": "band gap under pressure", "method": {"name": "r²SCAN, from cells of slightly less and more volume with the shape and atoms relaxed, at 0 K", "program": "dft", "known_error": "In our tests of r²SCAN on nine mostly stiff crystals without moments, the gap's dE/d ln V was on average 1.0 eV from the measured one and its dE/dP 7 meV per GPa, though a soft crystal's error per GPa can be many times that."}, "notes": ["The remaining notes are on the crystal's structure and ground state.", "In a chromate or an alkali metal's vanadate, the gap in r²SCAN can be too wide, as four were by 15 to 23% in our tests."], "caution": "Some of these results are doubtful; see the notes after them.", "structure": {"origin_choice": 2, "cell": {"a": 7.533, "c": 6.523}, "sites": [["Sr", "4a", 0, 0.75, 0.125], ["Cr", "4b", 0, 0.25, 0.375], ["O", "16h", 0, 0.0768, 0.2225]], "relaxed_in": "r²SCAN", "starting_structure": "a calculated one from the Open Quantum Materials Database"}, "values": {"gap_slope_with_pressure_meV_per_GPa": -7.1, "gap_slope_with_log_volume_eV": 0.46, "least_direct_gap_slope_with_log_volume_eV": 0.46, "hydrostatic_bulk_modulus_GPa": 65.4}, "measured": ["Measured on SrCrO4 (P21/c): pressure slope of the gap 17 meV/GPa (give or take 5, of the indirect edge, by optical absorption, on a single crystal)."], "ground_state": {"method": "r²SCAN", "program": "dft", "energy_above_hull_meV_per_atom": 9, "band_gap_eV": 2.76, "magnetic_order": "none"}, "notes_on_the_results": {"notes": ["With 2% less and more volume (steps of 0.02 in ln V), and the shape and atoms relaxed, the pressure changes by +1.39 and −1.23 GPa, which is a bulk modulus of 65.4 GPa. Each 1% of volume changes a by 0.41% and c by 0.18%.", "The r²SCAN gap changes by −9 meV when squeezed and by +10 meV when stretched, so dE/d ln V is 0.46 eV and dE/dP is −7.1 meV per GPa.", "The gap stays direct, so the least direct gap has nearly the same slope.", "A slope of under 1 eV in the volume is within the method's error, so even its sign is unsure.", "The remaining notes are on the crystal's structure and ground state.", "The crystal lies 9 meV per atom above another structure of this formula, a measured one (COD 9014695) in space group P2_1/c."]}, "run_times": {"this_property": ["r²SCAN relaxation in a fixed cell, 5 runs (12 atoms, 6×6×6 k-mesh): from 6 s (4 steps) to 8 s (1 step) on 16 vCPUs, summing to 35 s.", "r²SCAN single point with band energies, 3 runs (12 atoms, 45 k-points, bands at 38 k-points): 10 to 11 s each on 4 vCPUs (Intel Xeon), summing to 31 s.", "Together these used 11 vCPU-minutes."]}}